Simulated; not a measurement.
{"material": "Pt₂Ga₃ on β-Ga₂O₃(100)", "family": "contacts to zinc oxide and gallium oxide", "design": {"semiconductor": "beta-Ga2O3", "face": "(100)", "contact": "Pt2Ga3"}, "name": "Pt₂Ga₃ on β-Ga₂O₃(100)", "semiconductor": "beta-Ga2O3", "semiconductor_face": "(100)", "contact": "Pt2Ga3", "contact_structure": "relaxed from COD 7221119", "contact_space_group": "P-3m1", "spin": "none, so any magnetic order is left out", "terminating_element": null, "segregated_element": null, "method": "Periodic cells of alternating semiconductor and contact, each with two interfaces and its own orientation of the contact, which takes the strain. The learned potential PET-MAD chose each cell's endings and arrangement. The DFT code then relaxed all but the semiconductor's middle in r²SCAN (PAW, 480 eV). A barrier joins r²SCAN's Fermi level to the bulk's HSE06 band edges through the electrostatic potential in that middle. It and the interface energy are means of the cell's two interfaces. The interface energy is against the bulk semiconductor and the strained contact, whose strain energy is the learned potential's, at the chemical potentials given, which are in the middle of any range that is left free, and against the pure element for any added atoms. That with no reservoir has each cell at the potentials that favour it least, of those that the two crystals allow. A relaxation has settled once its forces are under 0.12 eV/Å and the next step promises under 0.03 eV, or once they are under 0.35 eV/Å and two steps have gained under 0.03 eV.", "check_against_measurements": {"summary": "This method failed its comparison with measurements on such contacts. Against published electron barriers of 28 contacts on ZnO and β-Ga₂O₃, it was 0.57 eV off (root mean square), and 0.28 eV too low on average. The difference between two contacts was 0.75 eV off, which is worse than the 0.25 eV of predicting none, as it makes barriers vary with the metal far more than measured ones do. Compounds and interface energies are unchecked. That comparison came before the search was made to favour stoichiometric faces, and a rerun of most of its cases was still worse than predicting none. The calculated gaps of ZnO and β-Ga₂O₃ are only 2.50 and 4.19 eV, against a measured 3.35 (as quoted in Allen's thesis, University of Canterbury, 2008) and 4.88 (as quoted by Mock et al., Physical Review B 96, 245205, 2017), so hole barriers are probably too low. So these values are this method's, and aren't known to be a real contact's.", "properties": {}}, "notes": ["every interface is clean and at 0 K; the search lets the outer 3 to 4 Å of each crystal mix, which for a reactive metal can take up most or all of the contact, as that may be only 11 Å thick", "the search is short and can miss the lowest arrangement, and the barriers have no image lowering or band bending", "the k-mesh is shifted to leave out the zone's centre, so states at a band's very edge aren't sampled; a negative barrier means that the Fermi level lies in the band, and its size is rough", "in choosing the cells, any more or less O than a stoichiometric face has was priced at whichever end of the semiconductor's range of chemical potentials favours it least"], "caution": "Some of these results are doubtful; see the notes after them.", "electron_barrier_eV": 0.45, "hole_barrier_eV": 3.74, "hse06_band_gap_eV": 4.19, "interface_energy_J_per_m2": 1.19, "interface_energy_with_no_reservoir_J_per_m2": 1.3, "values_are": "means over the cells", "cells_without_a_result": 0, "barrier_standard_error_eV": 0.34, "barrier_standard_error_is": "from the difference between a cell's two interfaces", "chemical_potentials_against_the_elements_eV": {"Ga": -0.54, "O": -3.12, "Pt": -0.8}, "cells": [{"contact_face": "(01-11)", "contact_strains_percent": [0.9, -3.5], "area_angstrom2": 52.9, "formula": "Ga72O71Pt16", "electron_barrier_eV": 0.1, "hole_barrier_eV": 4.08, "interface_energy_J_per_m2": 1.04, "rough_electron_barriers_at_the_semiconductors_upper_and_lower_faces_from_the_field_in_its_middle_eV": [0.05, 0.16], "k_mesh": [4, 4, 1], "largest_force_eV_per_angstrom": 0.087, "relaxation_settled": true, "thickest_mixed_layer_angstrom": 0.0, "contact_atoms": 41, "contact_atoms_over_3.6_angstrom_from_the_semiconductors": 26, "structure_from_the_learned_potential": {"lattice_angstrom": [[3.038, 5.808, 0.0], [-6.077, 5.808, 0.0], [2.774, -0.213, 36.607]], "species": ["Ga", "Ga", "Pt", "Pt", "Ga", "Pt", "Ga", "Ga", "Ga", "Pt", "O", "O", "O", "Ga", "O", "O", "Ga", "Ga", "Ga", "Ga", "Ga", "O", "O", "O", "O", "O", "O", "Ga", "Ga", "Ga", "Ga", "Ga", "Ga", "O", "O", "O", "O", "O", "O", "O", "O", "O", "O", "O", "O", "Ga", "Ga", "Ga", "Ga", "Ga", "Ga", "O", "O", "O", "O", "O", "O", "Ga", "Ga", "Ga", "Ga", "Ga", "Ga", "O", "O", "O", "O", "O", "O", "O", "O", "O", "O", "O", "O", "Ga", "Ga", "Ga", "Ga", "Ga", "Ga", "O", "O", "O", "O", "O", "O", "Ga", "Ga", "Ga", "Ga", "Ga", "Ga", "O", "O", "O", "O", "O", "O", "O", "O", "O", "O", "O", "O", "Ga", "Ga", "Ga", "Ga", "Ga", "Ga", "O", "O", "O", "O", "O", "O", "Ga", "Ga", "Ga", "Ga", "Ga", "O", "O", "Ga", "O", "O", "O", "O", "Ga", "Ga", "Pt", "Pt", "Ga", "Ga", "Pt", "Pt", "Ga", "Ga", "Ga", "Ga", "Pt", "Pt", "Ga", "Ga", "Pt", "Pt", "Ga", "Ga", "Ga", "Ga", "Pt", "Pt", "Ga", "Ga", "Pt", "Pt", "Ga", "Ga"], "cartesian_positions_angstrom": [[0.28, 3.122, -14.583], [-2.869, 6.01, -14.517], [-0.218, 5.622, -14.199], [-3.24, 8.574, -14.091], [-0.814, 7.982, -13.525], [-1.274, 1.694, -13.296], [1.997, 4.916, -13.01], [-4.882, 6.868, -12.958], [-1.826, 4.201, -12.948], [-4.503, 4.366, -12.269], [1.41, 4.334, -11.08], [-4.584, 7.556, -11.022], [-1.408, 4.248, -10.984], [-2.987, 8.68, -10.923], [-1.524, 7.328, -10.948], [-1.524, 1.672, -10.859], [-0.061, 8.622, -10.773], [-0.0, 2.961, -10.708], [-4.541, 5.731, -10.217], [1.533, 5.833, -9.964], [-1.532, 5.802, -9.944], [-6.002, 5.85, -9.054], [-3.109, 5.831, -9.03], [-3.031, 8.746, -8.978], [0.008, 5.851, -8.957], [-3.053, 2.939, -8.891], [0.007, 2.936, -8.84], [-4.515, 8.735, -7.849], [-1.546, 8.747, -7.848], [-1.535, 2.933, -7.81], [-3.017, 11.566, -7.06], [-3.059, 5.754, -7.05], [0.005, 5.739, -7.018], [1.549, 4.548, -7.014], [-1.534, 4.557, -6.998], [-4.566, 4.533, -6.97], [-1.536, 7.153, -6.916], [1.524, 7.142, -6.904], [-4.544, 7.152, -6.902], [-3.037, 5.962, -5.069], [0.001, 0.158, -5.072], [0.0, 5.961, -5.07], [-3.038, 8.578, -4.931], [0.0, 2.77, -4.931], [0.0, 8.578, -4.931], [-1.519, 7.369, -4.864], [-4.557, 7.369, -4.864], [-1.519, 1.561, -4.864], [-3.038, 4.38, -4.054], [-3.038, 10.188, -4.054], [0.0, 4.38, -4.054], [-1.519, 4.423, -3.02], [-4.557, 4.423, -3.02], [1.519, 4.423, -3.02], [-1.519, 7.234, -2.931], [-4.557, 7.234, -2.931], [1.519, 7.234, -2.931], [0.0, 7.276, -1.897], [-3.038, 7.276, -1.897], [0.0, 1.469, -1.897], [-1.519, 4.288, -1.087], [-1.519, 10.096, -1.087], [1.519, 4.288, -1.087], [0.0, 3.079, -1.02], [-3.038, 3.079, -1.02], [-3.038, 8.886, -1.02], [0.0, 5.69, -0.913], [-3.038, 5.69, -0.913], [-3.038, 11.498, -0.913], [-1.519, 4.504, 0.913], [-4.557, 4.504, 0.913], [1.519, 4.504, 0.913], [-1.519, 7.116, 1.02], [-4.557, 7.116, 1.02], [1.519, 7.116, 1.02], [0.0, 5.907, 1.087], [-3.038, 5.907, 1.087], [0.0, 0.099, 1.087], [-1.519, 2.918, 1.897], [-1.519, 8.726, 1.897], [1.519, 2.918, 1.897], [0.0, 2.961, 2.931], [-3.038, 2.961, 2.931], [-3.038, 8.769, 2.931], [0.0, 5.772, 3.02], [-3.038, 5.772, 3.02], [-3.038, 11.58, 3.02], [1.519, 5.814, 4.054], [-1.519, 5.814, 4.054], [-4.557, 5.814, 4.054], [0.0, 2.826, 4.864], [0.0, 8.634, 4.864], [-3.038, 8.634, 4.864], [-4.557, 7.424, 4.931], [-1.519, 1.616, 4.931], [-1.519, 7.424, 4.931], [1.522, 4.235, 5.077], [-1.524, 4.234, 5.079], [-1.516, 10.042, 5.076], [0.003, 3.053, 6.901], [-3.033, 8.847, 6.92], [-3.047, 3.046, 6.918], [-3.031, 11.435, 7.021], [-0.013, 5.651, 7.017], [-3.037, 5.644, 7.045], [1.511, 4.446, 7.037], [-4.552, 4.43, 7.043], [-1.521, 4.442, 7.047], [0.02, 1.453, 7.809], [-0.036, 7.267, 7.86], [-3.024, 7.266, 7.876], [1.526, 7.27, 8.845], [-4.559, 7.3, 8.909], [-1.527, 7.278, 8.982], [1.502, 4.318, 9.021], [-1.507, 4.352, 9.041], [-1.512, 10.135, 9.04], [-3.05, 10.184, 10.014], [0.002, 4.298, 10.067], [-3.027, 4.41, 10.059], [-1.491, 1.477, 10.71], [-4.588, 7.238, 10.81], [0.066, 8.541, 10.907], [-0.024, 0.176, 10.948], [-1.51, 7.292, 10.92], [-0.002, 2.713, 11.052], [-3.065, 5.999, 11.065], [0.032, 5.909, 11.072], [-3.106, 8.605, 11.077], [-2.943, 8.91, 13.124], [0.123, 5.867, 13.152], [-0.45, 8.334, 13.359], [2.651, 5.525, 13.52], [-3.855, 5.068, 13.559], [-0.851, 2.191, 13.68], [-4.486, 7.379, 14.343], [-1.517, 4.455, 14.413], [-1.942, 6.962, 14.804], [1.121, 4.06, 14.851], [-0.012, 8.715, 15.893], [-3.01, 11.64, 15.992], [-0.424, 2.515, 16.41], [-3.474, 5.411, 16.418], [-0.985, 4.933, 16.948], [-4.008, 7.844, 16.88], [1.529, 4.492, 17.441], [-1.477, 7.388, 17.411], [1.081, 7.009, 17.857], [-1.945, 9.894, 17.86], [-0.003, 2.862, 19.005], [-3.057, 5.771, 18.989], [-0.508, 5.354, 19.518], [-3.488, 8.282, 19.404], [-0.977, 7.819, 19.97], [2.031, 4.925, 19.947], [1.51, 7.366, 20.435], [-1.536, 10.242, 20.414], [-2.044, 4.046, 20.989], [-4.965, 6.922, 20.882]]}, "structure_relaxed_in_r2scan": {"lattice_angstrom": [[3.038, 5.808, 0.0], [-6.077, 5.808, 0.0], [2.754, -0.159, 36.56]], "species": ["Ga", "Ga", "Pt", "Pt", "Ga", "Pt", "Ga", "Ga", "Ga", "Pt", "O", "O", "O", "Ga", "O", "O", "Ga", "Ga", "Ga", "Ga", "Ga", "O", "O", "O", "O", "O", "O", "Ga", "Ga", "Ga", "Ga", "Ga", "Ga", "O", "O", "O", "O", "O", "O", "O", "O", "O", "O", "O", "O", "Ga", "Ga", "Ga", "Ga", "Ga", "Ga", "O", "O", "O", "O", "O", "O", "Ga", "Ga", "Ga", "Ga", "Ga", "Ga", "O", "O", "O", "O", "O", "O", "O", "O", "O", "O", "O", "O", "Ga", "Ga", "Ga", "Ga", "Ga", "Ga", "O", "O", "O", "O", "O", "O", "Ga", "Ga", "Ga", "Ga", "Ga", "Ga", "O", "O", "O", "O", "O", "O", "O", "O", "O", "O", "O", "O", "Ga", "Ga", "Ga", "Ga", "Ga", "Ga", "O", "O", "O", "O", "O", "O", "Ga", "Ga", "Ga", "Ga", "Ga", "O", "O", "Ga", "O", "O", "O", "O", "Ga", "Ga", "Pt", "Pt", "Ga", "Ga", "Pt", "Pt", "Ga", "Ga", "Ga", "Ga", "Pt", "Pt", "Ga", "Ga", "Pt", "Pt", "Ga", "Ga", "Ga", "Ga", "Pt", "Pt", "Ga", "Ga", "Pt", "Pt", "Ga", "Ga"], "cartesian_positions_angstrom": [[0.278, 3.087, -14.571], [-2.857, 5.988, -14.453], [-0.218, 5.591, -14.174], [-3.238, 8.543, -14.022], [-0.813, 7.96, -13.512], [-1.281, 1.674, -13.281], [2.029, 4.919, -13.033], [-4.868, 6.879, -12.938], [-1.821, 4.18, -12.931], [-4.458, 4.385, -12.28], [1.435, 4.318, -11.021], [-4.615, 7.554, -10.989], [-1.384, 4.252, -10.958], [-3.014, 8.71, -10.976], [-1.544, 7.364, -10.885], [-1.525, 1.69, -10.802], [-0.068, 8.638, -10.763], [0.002, 2.967, -10.66], [-4.537, 5.719, -10.211], [1.533, 5.84, -9.953], [-1.537, 5.809, -9.942], [-6.004, 5.854, -9.021], [-3.103, 5.826, -8.992], [-3.039, 8.757, -8.96], [0.003, 5.847, -8.931], [-3.052, 2.952, -8.859], [0.003, 2.94, -8.792], [-4.509, 8.743, -7.839], [-1.556, 8.751, -7.856], [-1.543, 2.94, -7.794], [-3.017, 11.563, -7.062], [-3.06, 5.749, -7.047], [0.002, 5.737, -7.014], [1.547, 4.547, -6.965], [-1.535, 4.553, -6.942], [-4.569, 4.528, -6.934], [-1.536, 7.159, -6.882], [1.52, 7.145, -6.869], [-4.544, 7.156, -6.869], [-3.038, 5.97, -5.036], [0.0, 0.165, -5.04], [-0.001, 5.969, -5.039], [-3.038, 8.578, -4.931], [0.0, 2.77, -4.931], [0.0, 8.578, -4.931], [-1.519, 7.369, -4.864], [-4.557, 7.369, -4.864], [-1.519, 1.561, -4.864], [-3.038, 4.38, -4.054], [-3.038, 10.188, -4.054], [0.0, 4.38, -4.054], [-1.519, 4.423, -3.02], [-4.557, 4.423, -3.02], [1.519, 4.423, -3.02], [-1.519, 7.234, -2.931], [-4.557, 7.234, -2.931], [1.519, 7.234, -2.931], [0.0, 7.276, -1.897], [-3.038, 7.276, -1.897], [0.0, 1.469, -1.897], [-1.519, 4.288, -1.087], [-1.519, 10.096, -1.087], [1.519, 4.288, -1.087], [0.0, 3.079, -1.02], [-3.038, 3.079, -1.02], [-3.038, 8.886, -1.02], [0.0, 5.69, -0.913], [-3.038, 5.69, -0.913], [-3.038, 11.498, -0.913], [-1.519, 4.504, 0.913], [-4.557, 4.504, 0.913], [1.519, 4.504, 0.913], [-1.519, 7.116, 1.02], [-4.557, 7.116, 1.02], [1.519, 7.116, 1.02], [0.0, 5.907, 1.087], [-3.038, 5.907, 1.087], [0.0, 0.099, 1.087], [-1.519, 2.918, 1.897], [-1.519, 8.726, 1.897], [1.519, 2.918, 1.897], [0.0, 2.961, 2.931], [-3.038, 2.961, 2.931], [-3.038, 8.769, 2.931], [0.0, 5.772, 3.02], [-3.038, 5.772, 3.02], [-3.038, 11.58, 3.02], [1.519, 5.814, 4.054], [-1.519, 5.814, 4.054], [-4.557, 5.814, 4.054], [0.0, 2.826, 4.864], [0.0, 8.634, 4.864], [-3.038, 8.634, 4.864], [-4.557, 7.424, 4.931], [-1.519, 1.616, 4.931], [-1.519, 7.424, 4.931], [1.524, 4.227, 5.041], [-1.519, 4.227, 5.042], [-1.511, 10.034, 5.039], [0.009, 3.053, 6.863], [-3.021, 8.847, 6.875], [-3.039, 3.045, 6.88], [-3.02, 11.45, 6.948], [0.002, 5.665, 6.964], [-3.025, 5.652, 6.98], [1.525, 4.456, 7.034], [-4.543, 4.438, 7.044], [-1.508, 4.451, 7.042], [0.025, 1.449, 7.8], [-0.02, 7.267, 7.863], [-3.004, 7.261, 7.858], [1.541, 7.259, 8.825], [-4.544, 7.303, 8.855], [-1.516, 7.286, 8.946], [1.53, 4.333, 8.976], [-1.487, 4.366, 8.99], [-1.505, 10.148, 9.001], [-3.034, 10.182, 10.016], [0.024, 4.315, 10.033], [-3.008, 4.41, 10.033], [-1.464, 1.482, 10.72], [-4.566, 7.244, 10.768], [0.091, 8.538, 10.83], [0.01, 0.188, 10.901], [-1.484, 7.303, 10.928], [0.035, 2.72, 10.968], [-3.043, 6.022, 10.974], [0.048, 5.904, 11.048], [-3.107, 8.608, 11.063], [-2.978, 8.888, 13.144], [0.084, 5.845, 13.153], [-0.51, 8.291, 13.369], [2.612, 5.499, 13.549], [-3.912, 5.026, 13.61], [-0.891, 2.155, 13.701], [-4.509, 7.368, 14.364], [-1.548, 4.433, 14.412], [-1.99, 6.92, 14.826], [1.063, 4.041, 14.86], [-0.015, 8.696, 15.921], [-3.034, 11.633, 16.012], [-0.454, 2.504, 16.395], [-3.498, 5.381, 16.413], [-1.002, 4.92, 16.942], [-4.042, 7.82, 16.882], [1.507, 4.496, 17.473], [-1.488, 7.371, 17.437], [1.058, 6.992, 17.868], [-1.977, 9.873, 17.863], [-0.027, 2.884, 18.974], [-3.07, 5.764, 18.962], [-0.536, 5.363, 19.556], [-3.518, 8.26, 19.376], [-1.007, 7.835, 19.972], [2.002, 4.931, 19.943], [1.471, 7.39, 20.415], [-1.579, 10.25, 20.395], [-2.089, 4.046, 20.961], [-5.004, 6.929, 20.846]]}}, {"contact_face": "(01-11)", "contact_strains_percent": [0.9, -3.5], "area_angstrom2": 52.9, "formula": "Ga71O71Pt16", "electron_barrier_eV": 0.92, "hole_barrier_eV": 3.26, "interface_energy_J_per_m2": 1.12, "rough_electron_barriers_at_the_semiconductors_upper_and_lower_faces_from_the_field_in_its_middle_eV": [1.8, 0.04], "k_mesh": [4, 4, 1], "largest_force_eV_per_angstrom": 0.117, "relaxation_settled": true, "thickest_mixed_layer_angstrom": 0.0, "contact_atoms": 40, "contact_atoms_over_3.6_angstrom_from_the_semiconductors": 25, "structure_from_the_learned_potential": {"lattice_angstrom": [[3.038, 5.808, 0.0], [-6.077, 5.808, 0.0], [-2.792, 0.016, 36.466]], "species": ["Ga", "Ga", "Ga", "Ga", "Pt", "Pt", "Ga", "Ga", "Pt", "Pt", "Ga", "Ga", "O", "O", "O", "O", "Ga", "O", "O", "Ga", "Ga", "Ga", "Ga", "Ga", "O", "O", "O", "O", "O", "O", "Ga", "Ga", "Ga", "Ga", "Ga", "Ga", "O", "O", "O", "O", "O", "O", "O", "O", "O", "O", "O", "O", "Ga", "Ga", "Ga", "Ga", "Ga", "Ga", "O", "O", "O", "O", "O", "O", "Ga", "Ga", "Ga", "Ga", "Ga", "Ga", "O", "O", "O", "O", "O", "O", "O", "O", "O", "O", "O", "O", "Ga", "Ga", "Ga", "Ga", "Ga", "Ga", "O", "O", "O", "O", "O", "O", "Ga", "Ga", "Ga", "Ga", "Ga", "Ga", "O", "O", "O", "O", "O", "O", "O", "O", "O", "O", "O", "O", "Ga", "Ga", "Ga", "Ga", "Ga", "Ga", "O", "O", "O", "O", "O", "O", "Ga", "Ga", "Ga", "Ga", "Ga", "O", "O", "O", "O", "O", "Pt", "Ga", "Ga", "Ga", "Ga", "Pt", "Pt", "Pt", "Ga", "Ga", "Ga", "Ga", "Pt", "Pt", "Ga", "Ga", "Pt", "Pt", "Ga", "Ga", "Ga", "Ga", "Pt", "Pt", "Ga", "Ga", "Pt", "Pt"], "cartesian_positions_angstrom": [[-1.487, 7.302, -15.99], [1.5, 4.39, -15.889], [-3.44, 5.539, -14.846], [-0.428, 2.632, -14.799], [0.002, 0.131, -14.418], [-2.966, 3.055, -14.335], [-2.388, 9.466, -13.703], [0.711, 6.552, -13.545], [-1.9, 6.999, -13.521], [1.067, 4.004, -13.351], [-4.432, 7.344, -13.154], [-1.42, 4.579, -13.116], [-4.521, 7.385, -11.09], [-1.547, 1.666, -11.097], [-1.588, 4.273, -11.061], [-1.52, 10.0, -11.023], [0.012, 2.958, -10.93], [-1.546, 7.456, -10.978], [1.591, 4.213, -10.879], [-0.032, 8.708, -10.814], [-3.008, 8.758, -10.71], [1.534, 5.898, -10.061], [-4.553, 5.785, -10.06], [-1.528, 5.859, -10.017], [0.009, 5.875, -9.043], [0.015, 0.085, -9.04], [-3.052, 5.852, -9.022], [-0.01, 2.899, -8.989], [-3.042, 2.914, -8.912], [-3.031, 8.681, -8.847], [-1.504, 2.929, -7.88], [1.482, 2.931, -7.864], [-1.501, 8.739, -7.808], [0.005, 5.756, -7.046], [-3.042, 11.569, -7.048], [-3.039, 5.756, -7.039], [-1.511, 4.549, -7.047], [1.513, 4.553, -7.041], [-4.557, 4.559, -7.011], [1.524, 7.157, -6.921], [-4.571, 7.156, -6.909], [-1.509, 7.138, -6.903], [-3.036, 5.959, -5.079], [-0.005, 0.151, -5.079], [0.005, 5.959, -5.08], [-3.038, 8.578, -4.931], [0.0, 2.77, -4.931], [0.0, 8.578, -4.931], [-1.519, 7.369, -4.864], [-4.557, 7.369, -4.864], [-1.519, 1.561, -4.864], [-3.038, 4.38, -4.054], [-3.038, 10.188, -4.054], [0.0, 4.38, -4.054], [-1.519, 4.423, -3.02], [-4.557, 4.423, -3.02], [1.519, 4.423, -3.02], [-1.519, 7.234, -2.931], [-4.557, 7.234, -2.931], [1.519, 7.234, -2.931], [0.0, 7.276, -1.897], [-3.038, 7.276, -1.897], [0.0, 1.469, -1.897], [-1.519, 4.288, -1.087], [-1.519, 10.096, -1.087], [1.519, 4.288, -1.087], [0.0, 3.079, -1.02], [-3.038, 3.079, -1.02], [-3.038, 8.886, -1.02], [0.0, 5.69, -0.913], [-3.038, 5.69, -0.913], [-3.038, 11.498, -0.913], [-1.519, 4.504, 0.913], [-4.557, 4.504, 0.913], [1.519, 4.504, 0.913], [-1.519, 7.116, 1.02], [-4.557, 7.116, 1.02], [1.519, 7.116, 1.02], [0.0, 5.907, 1.087], [-3.038, 5.907, 1.087], [0.0, 0.099, 1.087], [-1.519, 2.918, 1.897], [-1.519, 8.726, 1.897], [1.519, 2.918, 1.897], [0.0, 2.961, 2.931], [-3.038, 2.961, 2.931], [-3.038, 8.769, 2.931], [0.0, 5.772, 3.02], [-3.038, 5.772, 3.02], [-3.038, 11.58, 3.02], [1.519, 5.814, 4.054], [-1.519, 5.814, 4.054], [-4.557, 5.814, 4.054], [0.0, 2.826, 4.864], [0.0, 8.634, 4.864], [-3.038, 8.634, 4.864], [-4.557, 7.424, 4.931], [-1.519, 1.616, 4.931], [-1.519, 7.424, 4.931], [1.516, 4.226, 5.048], [-1.516, 4.228, 5.044], [-1.521, 10.034, 5.045], [-3.057, 8.867, 6.878], [-0.015, 3.041, 6.881], [-3.007, 3.042, 6.889], [0.005, 5.659, 6.942], [-3.032, 5.623, 6.956], [-3.054, 11.438, 7.0], [-4.547, 4.431, 7.015], [1.49, 4.446, 7.048], [-1.5, 4.448, 7.059], [-2.971, 7.248, 7.804], [-0.028, 1.45, 7.811], [-0.07, 7.253, 7.87], [-4.551, 7.266, 8.803], [-1.543, 7.278, 8.88], [1.501, 7.258, 8.903], [-1.479, 10.136, 8.965], [1.425, 4.345, 9.035], [-1.415, 4.379, 9.08], [-3.04, 10.031, 9.889], [-2.997, 4.414, 9.984], [0.014, 4.481, 10.277], [-4.497, 7.203, 10.648], [1.47, 7.269, 10.767], [-5.983, 5.846, 10.9], [-3.292, 8.618, 11.021], [-2.815, 2.906, 11.026], [0.023, 2.604, 11.083], [-3.282, 5.822, 11.162], [0.277, 5.804, 12.537], [-0.397, 8.333, 12.738], [2.804, 5.398, 12.756], [-2.38, 6.17, 12.797], [0.483, 3.266, 12.941], [-2.86, 8.757, 13.144], [-1.73, 4.042, 14.062], [-4.826, 6.928, 14.085], [-1.379, 1.488, 14.343], [-4.326, 4.409, 14.462], [-0.165, 5.532, 15.348], [-3.213, 8.445, 15.551], [-2.836, 5.933, 16.039], [0.206, 3.03, 16.09], [-2.256, 3.518, 16.538], [-5.319, 6.414, 16.527], [-1.738, 9.769, 17.102], [1.252, 6.84, 16.964], [-1.279, 7.25, 17.422], [1.755, 4.348, 17.453], [-3.217, 5.592, 18.588], [-0.2, 2.687, 18.629], [-2.759, 3.078, 19.068], [-5.828, 5.983, 19.034], [0.767, 6.419, 19.509], [-2.253, 9.332, 19.601], [-1.71, 6.902, 20.038], [1.334, 4.006, 20.064]]}, "structure_relaxed_in_r2scan": {"lattice_angstrom": [[3.038, 5.808, 0.0], [-6.077, 5.808, 0.0], [-2.672, 0.106, 36.397]], "species": ["Ga", "Ga", "Ga", "Ga", "Pt", "Pt", "Ga", "Ga", "Pt", "Pt", "Ga", "Ga", "O", "O", "O", "O", "Ga", "O", "O", "Ga", "Ga", "Ga", "Ga", "Ga", "O", "O", "O", "O", "O", "O", "Ga", "Ga", "Ga", "Ga", "Ga", "Ga", "O", "O", "O", "O", "O", "O", "O", "O", "O", "O", "O", "O", "Ga", "Ga", "Ga", "Ga", "Ga", "Ga", "O", "O", "O", "O", "O", "O", "Ga", "Ga", "Ga", "Ga", "Ga", "Ga", "O", "O", "O", "O", "O", "O", "O", "O", "O", "O", "O", "O", "Ga", "Ga", "Ga", "Ga", "Ga", "Ga", "O", "O", "O", "O", "O", "O", "Ga", "Ga", "Ga", "Ga", "Ga", "Ga", "O", "O", "O", "O", "O", "O", "O", "O", "O", "O", "O", "O", "Ga", "Ga", "Ga", "Ga", "Ga", "Ga", "O", "O", "O", "O", "O", "O", "Ga", "Ga", "Ga", "Ga", "Ga", "O", "O", "O", "O", "O", "Pt", "Ga", "Ga", "Ga", "Ga", "Pt", "Pt", "Pt", "Ga", "Ga", "Ga", "Ga", "Pt", "Pt", "Ga", "Ga", "Pt", "Pt", "Ga", "Ga", "Ga", "Ga", "Pt", "Pt", "Ga", "Ga", "Pt", "Pt"], "cartesian_positions_angstrom": [[-1.549, 7.278, -15.961], [1.463, 4.358, -15.881], [-3.536, 5.483, -14.779], [-0.511, 2.576, -14.759], [-0.083, 0.098, -14.358], [-3.03, 3.027, -14.224], [-2.46, 9.431, -13.658], [0.609, 6.491, -13.57], [-1.982, 6.961, -13.507], [0.998, 3.963, -13.317], [-4.506, 7.321, -13.154], [-1.463, 4.557, -13.121], [-4.521, 7.395, -11.057], [-1.516, 1.696, -10.988], [-1.569, 4.291, -11.039], [-1.503, 10.014, -10.945], [0.022, 2.966, -10.9], [-1.531, 7.471, -10.928], [1.59, 4.209, -10.812], [-0.019, 8.722, -10.836], [-2.995, 8.769, -10.716], [1.544, 5.901, -10.034], [-4.543, 5.809, -10.032], [-1.52, 5.869, -10.006], [0.012, 5.872, -9.003], [0.025, 0.088, -8.991], [-3.038, 5.863, -8.981], [0.002, 2.914, -8.936], [-3.03, 2.925, -8.892], [-3.027, 8.688, -8.828], [-1.503, 2.933, -7.872], [1.497, 2.94, -7.852], [-1.492, 8.744, -7.822], [0.007, 5.753, -7.045], [-3.032, 11.565, -7.044], [-3.032, 5.751, -7.038], [-1.508, 4.542, -6.99], [1.521, 4.551, -6.985], [-4.55, 4.55, -6.966], [1.525, 7.159, -6.884], [-4.564, 7.159, -6.873], [-1.506, 7.147, -6.87], [-3.034, 5.965, -5.049], [-0.001, 0.158, -5.048], [0.006, 5.965, -5.048], [-3.038, 8.578, -4.931], [0.0, 2.77, -4.931], [0.0, 8.578, -4.931], [-1.519, 7.369, -4.864], [-4.557, 7.369, -4.864], [-1.519, 1.561, -4.864], [-3.038, 4.38, -4.054], [-3.038, 10.188, -4.054], [0.0, 4.38, -4.054], [-1.519, 4.423, -3.02], [-4.557, 4.423, -3.02], [1.519, 4.423, -3.02], [-1.519, 7.234, -2.931], [-4.557, 7.234, -2.931], [1.519, 7.234, -2.931], [0.0, 7.276, -1.897], [-3.038, 7.276, -1.897], [0.0, 1.469, -1.897], [-1.519, 4.288, -1.087], [-1.519, 10.096, -1.087], [1.519, 4.288, -1.087], [0.0, 3.079, -1.02], [-3.038, 3.079, -1.02], [-3.038, 8.886, -1.02], [0.0, 5.69, -0.913], [-3.038, 5.69, -0.913], [-3.038, 11.498, -0.913], [-1.519, 4.504, 0.913], [-4.557, 4.504, 0.913], [1.519, 4.504, 0.913], [-1.519, 7.116, 1.02], [-4.557, 7.116, 1.02], [1.519, 7.116, 1.02], [0.0, 5.907, 1.087], [-3.038, 5.907, 1.087], [0.0, 0.099, 1.087], [-1.519, 2.918, 1.897], [-1.519, 8.726, 1.897], [1.519, 2.918, 1.897], [0.0, 2.961, 2.931], [-3.038, 2.961, 2.931], [-3.038, 8.769, 2.931], [0.0, 5.772, 3.02], [-3.038, 5.772, 3.02], [-3.038, 11.58, 3.02], [1.519, 5.814, 4.054], [-1.519, 5.814, 4.054], [-4.557, 5.814, 4.054], [0.0, 2.826, 4.864], [0.0, 8.634, 4.864], [-3.038, 8.634, 4.864], [-4.557, 7.424, 4.931], [-1.519, 1.616, 4.931], [-1.519, 7.424, 4.931], [1.514, 4.219, 5.019], [-1.517, 4.221, 5.016], [-1.524, 10.028, 5.018], [-3.061, 8.863, 6.854], [-0.019, 3.036, 6.859], [-3.011, 3.044, 6.861], [0.002, 5.654, 6.913], [-3.039, 5.624, 6.927], [-3.057, 11.441, 6.96], [-4.554, 4.431, 7.018], [1.49, 4.442, 7.052], [-1.505, 4.448, 7.065], [-2.984, 7.242, 7.805], [-0.034, 1.442, 7.809], [-0.07, 7.248, 7.852], [-4.559, 7.254, 8.79], [-1.543, 7.275, 8.853], [1.492, 7.248, 8.878], [-1.492, 10.129, 8.946], [1.43, 4.339, 9.005], [-1.434, 4.373, 9.047], [-3.048, 10.022, 9.897], [-3.009, 4.392, 9.981], [0.008, 4.48, 10.255], [-4.517, 7.189, 10.648], [1.446, 7.242, 10.759], [-5.986, 5.831, 10.894], [-3.319, 8.604, 11.007], [-2.843, 2.88, 11.0], [-0.002, 2.594, 11.037], [-3.276, 5.822, 11.125], [0.271, 5.768, 12.514], [-0.379, 8.31, 12.742], [2.788, 5.392, 12.765], [-2.343, 6.153, 12.745], [0.431, 3.247, 12.913], [-2.845, 8.753, 13.138], [-1.771, 4.009, 14.079], [-4.879, 6.935, 14.088], [-1.406, 1.468, 14.37], [-4.329, 4.42, 14.45], [-0.166, 5.512, 15.364], [-3.218, 8.456, 15.56], [-2.825, 5.962, 15.999], [0.244, 3.063, 16.095], [-2.229, 3.562, 16.53], [-5.29, 6.44, 16.524], [-1.738, 9.771, 17.122], [1.245, 6.863, 16.973], [-1.27, 7.279, 17.414], [1.776, 4.4, 17.476], [-3.184, 5.612, 18.547], [-0.143, 2.706, 18.609], [-2.69, 3.12, 19.048], [-5.758, 6.029, 19.011], [0.842, 6.485, 19.544], [-2.19, 9.387, 19.63], [-1.686, 6.939, 20.02], [1.388, 4.053, 20.075]]}}, {"contact_face": "(10-11)", "contact_strains_percent": [0.9, -3.5], "area_angstrom2": 52.9, "formula": "Ga72O67Pt16", "electron_barrier_eV": 0.31, "hole_barrier_eV": 3.88, "interface_energy_J_per_m2": 1.39, "rough_electron_barriers_at_the_semiconductors_upper_and_lower_faces_from_the_field_in_its_middle_eV": [0.81, -0.2], "k_mesh": [4, 4, 1], "largest_force_eV_per_angstrom": 0.11, "relaxation_settled": true, "thickest_mixed_layer_angstrom": 0.0, "contact_atoms": 44, "contact_atoms_over_3.6_angstrom_from_the_semiconductors": 30, "structure_from_the_learned_potential": {"lattice_angstrom": [[3.038, 5.808, 0.0], [-6.077, 5.808, 0.0], [-2.764, 2.801, 36.034]], "species": ["Ga", "Ga", "Ga", "Ga", "Ga", "Ga", "Pt", "Pt", "Pt", "Pt", "Ga", "Ga", "Ga", "Ga", "Ga", "O", "O", "Ga", "O", "O", "O", "O", "O", "Ga", "Ga", "Ga", "Ga", "Ga", "O", "O", "O", "O", "O", "O", "Ga", "Ga", "Ga", "Ga", "Ga", "Ga", "O", "O", "O", "O", "O", "O", "O", "O", "O", "O", "O", "O", "Ga", "Ga", "Ga", "Ga", "Ga", "Ga", "O", "O", "O", "O", "O", "O", "Ga", "Ga", "Ga", "Ga", "Ga", "Ga", "O", "O", "O", "O", "O", "O", "O", "O", "O", "O", "O", "O", "Ga", "Ga", "Ga", "Ga", "Ga", "Ga", "O", "O", "O", "O", "O", "O", "Ga", "Ga", "Ga", "Ga", "Ga", "Ga", "O", "O", "O", "O", "O", "O", "O", "O", "O", "O", "O", "O", "Ga", "Ga", "Ga", "Ga", "Ga", "Ga", "O", "O", "O", "O", "O", "O", "Ga", "Ga", "Ga", "Ga", "Ga", "Ga", "Pt", "Pt", "Pt", "Pt", "Ga", "Ga", "Ga", "Ga", "Ga", "Pt", "Pt", "Pt", "Pt", "Ga", "Ga", "Ga", "Ga", "Ga", "Ga", "Ga", "Ga", "Pt", "Pt", "Pt", "Pt"], "cartesian_positions_angstrom": [[1.667, 7.267, -15.843], [1.504, 4.434, -16.095], [-1.403, 10.01, -16.188], [-1.53, 4.488, -16.314], [-4.801, 7.509, -16.134], [-1.372, 7.352, -15.962], [-3.166, 8.686, -14.622], [-0.012, 5.685, -14.523], [-2.979, 5.794, -14.66], [0.078, 2.823, -13.834], [-1.467, 9.964, -13.433], [1.165, 7.318, -13.132], [1.859, 4.615, -13.138], [-4.581, 6.841, -13.099], [-1.638, 4.492, -13.026], [-3.03, 3.073, -12.734], [-4.448, 7.332, -11.101], [0.01, 2.925, -11.086], [1.632, 4.226, -11.074], [-1.59, 1.578, -11.07], [-1.521, 4.338, -11.041], [-1.581, 10.028, -10.987], [-1.567, 7.445, -10.964], [-0.09, 8.715, -10.819], [-3.002, 8.684, -10.709], [1.529, 5.814, -10.037], [-4.558, 5.793, -10.0], [-1.519, 5.883, -9.99], [0.015, 2.9, -9.086], [0.023, 5.848, -9.023], [-0.007, 0.072, -9.018], [-3.047, 5.853, -8.993], [-3.043, 2.912, -8.931], [-3.054, 8.703, -8.852], [-1.478, 2.918, -7.94], [1.456, 2.918, -7.876], [-1.506, 8.733, -7.818], [0.004, 5.751, -7.039], [-3.051, 11.56, -7.033], [-3.032, 5.732, -7.033], [-1.498, 4.523, -7.061], [1.503, 4.537, -7.038], [-4.563, 4.55, -7.012], [1.531, 7.162, -6.936], [-4.58, 7.148, -6.915], [-1.514, 7.132, -6.909], [-3.032, 5.956, -5.085], [-0.008, 0.149, -5.077], [0.006, 5.96, -5.081], [-3.038, 8.578, -4.931], [0.0, 2.77, -4.931], [0.0, 8.578, -4.931], [-1.519, 7.369, -4.864], [-4.557, 7.369, -4.864], [-1.519, 1.561, -4.864], [-3.038, 4.38, -4.054], [-3.038, 10.188, -4.054], [0.0, 4.38, -4.054], [-1.519, 4.423, -3.02], [-4.557, 4.423, -3.02], [1.519, 4.423, -3.02], [-1.519, 7.234, -2.931], [-4.557, 7.234, -2.931], [1.519, 7.234, -2.931], [0.0, 7.276, -1.897], [-3.038, 7.276, -1.897], [0.0, 1.469, -1.897], [-1.519, 4.288, -1.087], [-1.519, 10.096, -1.087], [1.519, 4.288, -1.087], [0.0, 3.079, -1.02], [-3.038, 3.079, -1.02], [-3.038, 8.886, -1.02], [0.0, 5.69, -0.913], [-3.038, 5.69, -0.913], [-3.038, 11.498, -0.913], [-1.519, 4.504, 0.913], [-4.557, 4.504, 0.913], [1.519, 4.504, 0.913], [-1.519, 7.116, 1.02], [-4.557, 7.116, 1.02], [1.519, 7.116, 1.02], [0.0, 5.907, 1.087], [-3.038, 5.907, 1.087], [0.0, 0.099, 1.087], [-1.519, 2.918, 1.897], [-1.519, 8.726, 1.897], [1.519, 2.918, 1.897], [0.0, 2.961, 2.931], [-3.038, 2.961, 2.931], [-3.038, 8.769, 2.931], [0.0, 5.772, 3.02], [-3.038, 5.772, 3.02], [-3.038, 11.58, 3.02], [1.519, 5.814, 4.054], [-1.519, 5.814, 4.054], [-4.557, 5.814, 4.054], [0.0, 2.826, 4.864], [0.0, 8.634, 4.864], [-3.038, 8.634, 4.864], [-4.557, 7.424, 4.931], [-1.519, 1.616, 4.931], [-1.519, 7.424, 4.931], [1.522, 4.226, 5.063], [-1.52, 4.229, 5.064], [-1.521, 10.035, 5.064], [-3.039, 3.045, 6.888], [0.0, 3.046, 6.89], [-3.042, 8.847, 6.9], [-3.037, 11.466, 6.962], [-0.001, 5.651, 6.971], [-3.041, 5.65, 6.952], [1.518, 4.45, 7.04], [-1.519, 4.439, 7.059], [-4.558, 4.444, 7.055], [0.003, 7.26, 7.82], [-0.01, 1.454, 7.831], [-3.037, 7.238, 7.815], [-1.524, 7.302, 8.886], [1.519, 7.255, 8.899], [-4.556, 7.281, 8.887], [-1.509, 4.36, 8.993], [1.536, 4.37, 8.992], [-1.512, 10.203, 9.019], [0.009, 4.402, 10.073], [-3.031, 9.934, 10.008], [-3.01, 4.232, 10.174], [-1.805, 1.831, 10.77], [-1.327, 7.535, 10.778], [-4.616, 7.105, 10.765], [-2.969, 5.846, 12.095], [0.032, 2.833, 12.038], [-0.019, 5.829, 12.089], [-3.061, 8.746, 12.066], [-1.551, 4.241, 13.598], [-4.466, 4.373, 13.359], [-1.473, 1.526, 13.555], [1.596, 4.43, 13.454], [-1.639, 7.123, 13.878], [0.11, 5.73, 15.026], [-3.002, 8.879, 15.051], [-0.055, 8.729, 15.209], [-3.068, 11.764, 15.255], [-4.589, 7.26, 13.75], [-1.597, 4.551, 16.516], [-0.208, 6.365, 17.43], [-4.509, 7.58, 16.626], [-1.108, 10.731, 16.323], [1.892, 7.745, 16.526], [1.689, 4.471, 16.929], [-1.986, 8.537, 17.415], [-2.524, 11.19, 18.461], [0.362, 8.557, 18.507], [0.136, 3.136, 18.37], [-2.757, 6.201, 18.061]]}, "structure_relaxed_in_r2scan": {"lattice_angstrom": [[3.038, 5.808, 0.0], [-6.077, 5.808, 0.0], [-3.031, 2.787, 36.061]], "species": ["Ga", "Ga", "Ga", "Ga", "Ga", "Ga", "Pt", "Pt", "Pt", "Pt", "Ga", "Ga", "Ga", "Ga", "Ga", "O", "O", "Ga", "O", "O", "O", "O", "O", "Ga", "Ga", "Ga", "Ga", "Ga", "O", "O", "O", "O", "O", "O", "Ga", "Ga", "Ga", "Ga", "Ga", "Ga", "O", "O", "O", "O", "O", "O", "O", "O", "O", "O", "O", "O", "Ga", "Ga", "Ga", "Ga", "Ga", "Ga", "O", "O", "O", "O", "O", "O", "Ga", "Ga", "Ga", "Ga", "Ga", "Ga", "O", "O", "O", "O", "O", "O", "O", "O", "O", "O", "O", "O", "Ga", "Ga", "Ga", "Ga", "Ga", "Ga", "O", "O", "O", "O", "O", "O", "Ga", "Ga", "Ga", "Ga", "Ga", "Ga", "O", "O", "O", "O", "O", "O", "O", "O", "O", "O", "O", "O", "Ga", "Ga", "Ga", "Ga", "Ga", "Ga", "O", "O", "O", "O", "O", "O", "Ga", "Ga", "Ga", "Ga", "Ga", "Ga", "Pt", "Pt", "Pt", "Pt", "Ga", "Ga", "Ga", "Ga", "Ga", "Pt", "Pt", "Pt", "Pt", "Ga", "Ga", "Ga", "Ga", "Ga", "Ga", "Ga", "Ga", "Pt", "Pt", "Pt", "Pt"], "cartesian_positions_angstrom": [[1.689, 7.341, -15.803], [1.553, 4.424, -16.18], [-1.595, 10.063, -16.232], [-1.465, 4.3, -16.177], [-4.722, 7.473, -16.308], [-1.438, 7.31, -15.962], [-3.229, 8.668, -14.693], [0.019, 5.664, -14.559], [-3.071, 5.714, -14.725], [0.085, 2.857, -13.748], [-1.498, 9.911, -13.498], [1.194, 7.296, -13.138], [1.925, 4.668, -13.16], [-4.52, 6.881, -13.134], [-1.672, 4.495, -13.07], [-3.061, 3.044, -12.732], [-4.421, 7.332, -11.076], [0.018, 2.932, -11.143], [1.618, 4.202, -10.972], [-1.608, 1.589, -11.016], [-1.559, 4.35, -11.035], [-1.574, 10.024, -10.886], [-1.574, 7.461, -10.895], [-0.087, 8.724, -10.812], [-3.007, 8.702, -10.671], [1.523, 5.821, -10.016], [-4.555, 5.813, -9.977], [-1.527, 5.878, -9.981], [0.011, 2.898, -9.038], [0.01, 5.843, -8.982], [-0.007, 0.074, -8.974], [-3.044, 5.851, -8.944], [-3.043, 2.916, -8.888], [-3.051, 8.702, -8.799], [-1.476, 2.921, -7.929], [1.45, 2.924, -7.864], [-1.502, 8.736, -7.805], [0.003, 5.743, -7.036], [-3.049, 11.555, -7.03], [-3.032, 5.727, -7.023], [-1.502, 4.516, -6.998], [1.504, 4.532, -6.978], [-4.562, 4.541, -6.95], [1.529, 7.161, -6.891], [-4.583, 7.152, -6.87], [-1.508, 7.134, -6.865], [-3.035, 5.964, -5.048], [-0.009, 0.157, -5.042], [0.004, 5.966, -5.045], [-3.038, 8.578, -4.931], [0.0, 2.77, -4.931], [0.0, 8.578, -4.931], [-1.519, 7.369, -4.864], [-4.557, 7.369, -4.864], [-1.519, 1.561, -4.864], [-3.038, 4.38, -4.054], [-3.038, 10.188, -4.054], [0.0, 4.38, -4.054], [-1.519, 4.423, -3.02], [-4.557, 4.423, -3.02], [1.519, 4.423, -3.02], [-1.519, 7.234, -2.931], [-4.557, 7.234, -2.931], [1.519, 7.234, -2.931], [0.0, 7.276, -1.897], [-3.038, 7.276, -1.897], [0.0, 1.469, -1.897], [-1.519, 4.288, -1.087], [-1.519, 10.096, -1.087], [1.519, 4.288, -1.087], [0.0, 3.079, -1.02], [-3.038, 3.079, -1.02], [-3.038, 8.886, -1.02], [0.0, 5.69, -0.913], [-3.038, 5.69, -0.913], [-3.038, 11.498, -0.913], [-1.519, 4.504, 0.913], [-4.557, 4.504, 0.913], [1.519, 4.504, 0.913], [-1.519, 7.116, 1.02], [-4.557, 7.116, 1.02], [1.519, 7.116, 1.02], [0.0, 5.907, 1.087], [-3.038, 5.907, 1.087], [0.0, 0.099, 1.087], [-1.519, 2.918, 1.897], [-1.519, 8.726, 1.897], [1.519, 2.918, 1.897], [0.0, 2.961, 2.931], [-3.038, 2.961, 2.931], [-3.038, 8.769, 2.931], [0.0, 5.772, 3.02], [-3.038, 5.772, 3.02], [-3.038, 11.58, 3.02], [1.519, 5.814, 4.054], [-1.519, 5.814, 4.054], [-4.557, 5.814, 4.054], [0.0, 2.826, 4.864], [0.0, 8.634, 4.864], [-3.038, 8.634, 4.864], [-4.557, 7.424, 4.931], [-1.519, 1.616, 4.931], [-1.519, 7.424, 4.931], [1.529, 4.222, 5.028], [-1.508, 4.221, 5.029], [-1.514, 10.029, 5.03], [-3.026, 3.047, 6.859], [0.019, 3.044, 6.861], [-3.026, 8.848, 6.863], [-3.018, 11.467, 6.922], [0.023, 5.654, 6.916], [-3.019, 5.646, 6.908], [1.54, 4.451, 7.042], [-1.498, 4.441, 7.061], [-4.54, 4.447, 7.055], [0.025, 7.252, 7.794], [0.012, 1.448, 7.813], [-3.005, 7.233, 7.79], [-1.496, 7.298, 8.842], [1.536, 7.257, 8.853], [-4.525, 7.293, 8.836], [-1.475, 4.386, 8.971], [1.563, 4.366, 8.978], [-1.505, 10.193, 8.986], [0.03, 4.406, 10.097], [-3.009, 9.944, 10.043], [-2.989, 4.208, 10.184], [-1.731, 1.85, 10.752], [-1.263, 7.512, 10.753], [-4.525, 7.09, 10.724], [-2.901, 5.842, 12.072], [0.142, 2.804, 12.023], [0.095, 5.888, 12.096], [-2.971, 8.74, 12.101], [-1.464, 4.247, 13.551], [-4.404, 4.392, 13.351], [-1.35, 1.522, 13.556], [1.629, 4.357, 13.494], [-1.508, 7.195, 13.726], [0.162, 5.701, 15.056], [-2.92, 8.779, 15.211], [0.088, 8.73, 15.128], [-3.012, 11.697, 15.183], [-4.499, 7.22, 13.732], [-1.389, 4.35, 16.6], [-1.22, 7.044, 16.621], [-4.65, 7.478, 16.585], [-1.103, 10.548, 16.341], [1.618, 7.233, 16.804], [1.399, 4.362, 16.858], [-2.542, 8.824, 17.896], [-2.952, 11.278, 18.459], [-0.016, 8.652, 18.342], [-0.06, 2.899, 18.39], [-2.988, 6.132, 18.064]]}}], "notes_on_the_results": {"notes": ["at electron barriers under 0.31 eV the Fermi level is inside r²SCAN's own conduction band, whose electrons may hold the barrier up", "the search could add or remove atoms at the chemical potentials given, as if from a reservoir, and the interface energy includes what that gained; had the two crystals been their only source, with pure elements left over, the same cells would give 1.30 J/m², or less if those elements reacted in turn", "the valence edge is the highest level on the k-mesh, without spin–orbit coupling, so the gap and the hole barrier may be a little over this method's converged values"]}, "run_times": ["structure search with the learned potential PET-MAD, 4 runs (155 to 159 atoms): 767 to 830 s each on 16 vCPUs (AMD EPYC).", "r²SCAN relaxation, 3 runs (155 to 159 atoms): 232 to 314 s each on 16 vCPUs (AMD EPYC, Intel Xeon).", "r²SCAN single point (159 atoms): 640 s on 16 vCPUs (AMD EPYC).", "r²SCAN single point, 2 runs (155 to 158 atoms): 155 to 348 s each on 16 vCPUs (AMD EPYC, Intel Xeon)."]}